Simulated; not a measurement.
{"formula": "Ru5Rh", "space_group": "Amm2", "property": "plasma frequency and Fermi velocity", "method": {"name": "r²SCAN", "program": "The DFT code and BoltzTraP2 26.3.1", "known_error": "In our tests on 28 metals, its plasma frequencies missed the measured ones by 13% in the median and were mostly too high, most of all in the magnets Fe and FeSn, at 1.7 and 2.6 times the measured."}, "notes": ["BoltzTraP2 interpolated the bands from 2937 irreducible k-points. The sums over the Fermi surface are at 300 K, without spin–orbit coupling. The plasma frequency is Drude's, unscreened. All electrons are taken to have one mean free path λ, which isn't calculated. Correlations that make electrons heavier are left out."], "structure": {"cell": {"a": 4.272, "b": 2.702, "c": 14.051}, "sites": [["Ru", "2a", 0, 0, 0], ["Ru", "2a", 0, 0, 0.3321], ["Ru", "2a", 0, 0, 0.6664], ["Ru", "2b", 0.5, 0, 0.112], ["Ru", "2b", 0.5, 0, 0.775], ["Rh", "2b", 0.5, 0, 0.4442]], "relaxed_in": "r²SCAN", "starting_structure": "a calculated one from the Alexandria database"}, "values": {"plasma_frequency_eV": 6.92, "rms_fermi_velocity_1e5_m_per_s": 5.79, "resistivity_times_mean_free_path_1e-16_ohm_m2": 6.32, "lowest_plasma_frequency_eV": 5.8, "highest_plasma_frequency_eV": 7.77, "resistivity_times_mean_free_path_along_best_axis_1e-16_ohm_m2": 5.27, "resistivity_times_mean_free_path_along_worst_axis_1e-16_ohm_m2": 9.73}, "ground_state": {"method": "r²SCAN", "program": "dft", "energy_above_hull_meV_per_atom": 0, "magnetic_order": "none"}, "notes_on_the_results": {"notes": ["The plasma frequency is 7.77 eV along b, 7.06 along a and 5.80 along c, with a root mean square of 6.92. On their own k-mesh, these sums have 0.74 states per eV and atom at the Fermi level.", "The resistivity times λ is 5.27 × 10⁻¹⁶ Ω m² along b, 5.50 along a and 9.73 along c, with a harmonic mean of 6.32."]}, "run_times": {"this_property": ["r²SCAN single point with band energies, 4 runs (6 atoms, 560 k-points): from 38 s (bands at 170 k-points) to 61 s (bands at 320 k-points) on 4 vCPUs (Intel Xeon), summing to 3.1 min.", "r²SCAN single point with band energies, 5 runs (6 atoms, 560 k-points): from 13 s (bands at 399 k-points) to 25 s (bands at 979 k-points) on 16 vCPUs (Intel Xeon), summing to 1.7 min.", "BoltzTraP2, band interpolation and Boltzmann transport, 4 runs (6 atoms, 10 bands): from 16 s (170 irreducible k-points) to 88 s (2,937 irreducible k-points) on 4 vCPUs (Intel Xeon), summing to 2.4 min.", "Together these used 49 vCPU-minutes."]}}